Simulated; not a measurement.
{"formula": "Ba3V2O7", "space_group": "I4/mmm", "property": "pair of antisites", "of": {"defect": "Ba and V on each other's sites", "charge": 0}, "method": {"name": "r²SCAN+U (U = 1 eV on V) supercell, relaxed in a fixed cell", "program": "dft", "known_error": "It wasn't checked against measurement; in our tests larger cells changed it by up to 0.52 eV, and may change it by more where the two atoms aren't neighbours or leave their sites."}, "notes": ["Only the neutral defect was calculated, though in a crystal with a gap a charged one may cost less.", "An element's sites are numbered in the order in which the structure lists them.", "The remaining notes are on the crystal's structure and ground state.", "r²SCAN+U can choose the wrong magnetic order, or give one to a crystal that really has none.", "A U can give moments to a compound with one d electron that really has none, as it does the metal SrVO₃, and VO₂, whose ions really pair."], "caution": "Some of these results are doubtful; see the notes after them.", "structure": {"cell": {"a": 4.03, "c": 20.74}, "sites": [["Ba", "2a", 0, 0, 0], ["Ba", "4e", 0, 0, 0.1796], ["V", "4e", 0, 0, 0.4054], ["O", "2b", 0, 0, 0.5], ["O", "4e", 0, 0, 0.3169], ["O", "8g", 0, 0.5, 0.0938]], "relaxed_in": "r²SCAN+U (U = 1 eV on V)", "starting_structure": "a calculated one from the Open Quantum Materials Database"}, "values": {"energy_to_exchange_two_nearby_atoms_eV": null}, "ground_state": {"method": "r²SCAN+U", "program": "dft", "energy_above_hull_meV_per_atom": 52, "magnetic_order": "antiferromagnetic"}, "notes_on_the_results": {"notes": ["Those differ slightly, which adds to the error of any difference between the runs, and can by itself fail a check.", "Its energy isn't settled. The crystal itself has a lower form, into which the defect lets it relax. With both atoms back on their own sites, the supercell of 96 atoms relaxes to 4 meV per atom under the crystal, or 0.34 eV in all. There O has moved furthest, by 0.17 Å, and to within 0.1 Å the space group is Cm. It changes how the orbitals are filled over 5.1 Å away, so the supercell has left the crystal's state. In a supercell of 96 atoms that repeats every 11.4 Å, the calculation gave 4.71 eV for the exchange of Ba2–V (3.35 Å). The swap is set against the supercell relaxed without it, which lies 0.34 eV under the undistorted crystal. The cell's net moment changed by 2.00 μB. A lone swap's energy in this crystal may be very different, so nothing here counts as a value. A learned potential (PET-OMat) gave DFT its first guess.", "The remaining notes are on the crystal's structure and ground state.", "The lowest calculated mixture of competing phases rests on the fitted energy of V, with which that metal's compounds are usually off by 0.1 eV for each of its atoms, and seldom by over 0.3. Alloys and other metal-rich compounds of V are left out in r²SCAN+U, and one of them might lower the mixture."]}, "run_times": {"this_property": ["The learned potential PET-OMat, relaxations of a supercell with an antisite pair (96 atoms, 2 defect positions): 86 s on 16 vCPUs (Intel Xeon).", "r²SCAN+U relaxation in a fixed cell, 4 runs (96 atoms, 8 k-points, spin-polarised): from 4.8 min (8 steps) to 11 min (16 steps) on 16 vCPUs (AMD EPYC), summing to 30 min.", "r²SCAN+U single point, 2 runs (96 atoms, spin-polarised): 20 min (8 k-points) and 21 min (48 k-points) on 32 vCPUs.", "r²SCAN+U single point (96 atoms, 8 k-points, spin-polarised): 9.5 min on 16 vCPUs (AMD EPYC).", "r²SCAN+U single point (24 atoms, 32 k-points, spin-polarised): 29 s on 4 vCPUs (AMD EPYC).", "r²SCAN+U single point, 3 runs (spin-polarised): from 27 s (24 atoms, 192 k-points) to 4.6 min (96 atoms, 48 k-points) on 16 vCPUs (AMD EPYC), summing to 9.4 min.", "Together these used 35 vCPU-hours.", "Its runs, timed or not, include those on the perfect crystal."]}}